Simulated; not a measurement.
{"formula": "KCdSb", "space_group": "P4/nmm", "property": "point defect", "of": {"defect": "interstitial K"}, "method": {"name": "HSE06 supercell at one k-point, with the atoms held where r²SCAN+rVV10 left them after a search in PBEsol, and corrected for its size", "program": "VASP 6.6.1, with our DFT code for the band gap and the permittivities, and pydefect 0.10.1 for the correction", "known_error": "This sort of defect wasn't checked systematically, but donors' levels deeper than 0.1 eV were 0.3 eV from measured ones on average, and anion vacancies' 0.5 eV; those tests had no host whose gap r²SCAN closes."}, "notes": ["A shallow level's depth isn't the hybrid's own, since the model takes its mass and permittivity from the study in r²SCAN.", "The remaining notes are on the crystal's structure and ground state.", "A real form can lie above another if it is made at high pressure or temperature. DFT can also misrank two forms, as r²SCAN puts rutile above anatase, and hcp Co above bcc."], "caution": "Some of these results are doubtful; see the notes after them.", "structure": {"origin_choice": 2, "cell": {"a": 4.786, "c": 8.218}, "sites": [["K", "2c", 0.25, 0.25, 0.3431], ["Cd", "2a", 0.75, 0.25, 0], ["Sb", "2c", 0.25, 0.25, 0.7877]], "relaxed_in": "r²SCAN+rVV10", "starting_structure": "a calculated one from the Materials Project"}, "values": {"host_band_gap_eV": 0.37, "stable_charges": [1, 0], "transition_levels": [{"charges": "+1/0", "above_valence_band_eV": 0.36, "below_conduction_band_eV": 0.01, "kind": "shallow donor"}]}, "ground_state": {"method": "r²SCAN+rVV10", "program": "our DFT code", "energy_above_hull_meV_per_atom": 6, "magnetic_order": "none"}, "notes_on_the_results": {"notes": ["Charges from +1 to −1 were calculated, in a supercell of 48 atoms whose images lie 12.6 Å apart. There, at one mean-value k-point, away from Γ, VASP relaxed six defect structures with PBEsol, and then, with r²SCAN+rVV10, the best at each charge that the defect held. A relaxation stops, often at its first step in the second functional, once it is predicted to gain under 4 meV more in the first or 8 meV in the second, and that gain is counted. One that runs out of steps may have up to 50 meV left. The size correction (after Kumagai and Oba) uses a static permittivity of 9.7 to 19.0 by axis, from our DFT code's perturbation theory with r²SCAN. That functional gives this crystal a direct gap of only 0.08 eV, so the permittivity is a rough one, from a coarse k-mesh that avoids the points of high symmetry.", "VASP then ran HSE06 on two of the defect's structures and on the perfect cell, with the atoms held. Those are the states that were stable in r²SCAN or might become so, and the hybrid hasn't tested any other charge. The valence-band top is the perfect cell's highest level, moved by r²SCAN's step from its k-point to the true top, and the gap of 0.4 eV is HSE06's by our DFT code. Spin–orbit coupling is left out, and may narrow that gap by up to a few tenths of an eV.", "As the Fermi level rises through the gap, the defect's charge goes from +1 to 0. (+1/0) is shallow: no deeper state of its electron was found, and a hydrogen-like model with a calculated band mass of 0.19 free-electron masses binds it by roughly 0.011 eV. No negative state was found to be stable in the gap.", "Counting from the valence-band top, the study from r²SCAN+rVV10's energies, in the same gap, has (+1/0) shallow, about 0.011 eV from the conduction-band bottom by a hydrogen-like model.", "At a charge of +1, it has 4 K at 3.07 Å and 4 Sb at 3.33 Å.", "In HSE06 some of the charge is in a band at a charge of 0, so that state is left out.", "These further numbers aren't settled. A state at a charge of 0 isn't counted, since some of the charge is in a band. If it is counted, then by HSE06's own states, at +1 and 0, (+1/0) lies 0.90 eV inside the conduction band. The energy of so spread an electron depends on the cell. At its one k-point, the perfect crystal's lowest empty level lies 1.13 eV above the conduction-band bottom, and the electron gains up to 0.09 eV by exchange with itself.", "Only its likeliest places were calculated, so a lower one may have been missed. With so narrow a gap in r²SCAN the bands are far from parabolic, so the band mass is rough, and so is a shallow level's depth. Only the nearest neighbours are listed, so longer bonds may be left out.", "In r²SCAN+rVV10 the crystal's bands meet or nearly do, so its step to the valence-band top is rough.", "The remaining notes are on the crystal's structure and ground state.", "The crystal lies 6 meV per atom above another structure of this formula, one built by analogy with a form of NaCdSb, in space group Pnma.", "In r²SCAN+rVV10, a gap as narrow as this crystal's is often half the real one, or less."]}, "run_times": {"this_property": ["Our DFT code, r²SCAN single point, 2 runs (6 atoms): 9 s (75 k-points) and 17 s (486 k-points) on 4 vCPUs.", "Our DFT code, r²SCAN single point with band energies, 4 runs (6 atoms, 256 k-points): from 11 s (bands at 4 k-points) to 20 s (bands at 126 k-points) on 4 vCPUs (AMD EPYC), summing to 58 s.", "Our DFT code, HSE06 single point with band energies, 6 runs (6 atoms, 72 k-points): from 50 s (bands at 3 k-points) to 77 s (bands at 6 k-points) on 16 vCPUs (AMD EPYC), summing to 6.1 min.", "Our DFT code, r²SCAN single point with band energies (6 atoms, 108 k-points, bands at 4 k-points): 6 s on 4 vCPUs (AMD EPYC).", "Our DFT code, r²SCAN DFPT permittivity and Born charges with their ground state (6 atoms, 75 k-points): 4.0 min on 4 vCPUs (AMD EPYC).", "Our DFT code, r²SCAN DFPT Γ-point phonons with their ground state (6 atoms, 75 k-points): 8.1 min on 4 vCPUs (AMD EPYC).", "pydefect, finite-size charge corrections, 7 runs: 2 s each on 4 vCPUs, summing to 14 s.", "Its runs, timed or not, include those on the perfect crystal, and the semilocal search for the defect's structures."]}}